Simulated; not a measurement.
{"series": "on bare TiN(100): a precursor of Mo dissociates at its bond to Cl", "what_changes": "the rest of the precursor", "about": "These values are gathered from the members' own records, and the series may have further members that aren't given here. A pair of members is compared in the methods that have both. The methods disagree on it if two put it in opposite orders, each by more than any stated margin, and it's otherwise too close to tell if one is within that margin. Signs are counted likewise. A percentage is null where the mean size is within the margin. Agreement between methods doesn't show that they're right.", "quantities": [{"quantity": "the barrier from the lowest earlier minimum on the surface to the saddle, in eV", "methods_and_checks": ["Plane-wave PAW DFT on slabs in the DFT code, with no zero-point terms. A learned potential proposed the structures, r²SCAN+rVV10 converged them, and any other method is a single point on those. This sort of step missed our check against measurements. Against 10 barriers from the gas to the dissociation of H₂, CH₄ and NH₃ on elemental metals, derived from experiments, r²SCAN+rVV10 was off by 0.34 eV on average (55% of their mean size), and too low in 9. Of 24 differences over 0.3 eV between those cases, r²SCAN+rVV10 had the right sign in 24, and was off by 0.26 eV (35%) on average. Most of the references are for a rigid face, where ours relaxes. That of H₂ on Ru is on the way in from the gas, where ours is a later saddle. No precursor was checked. RPBE has no dispersion term, so can put a state that dispersion binds, as it does a large adsorbed molecule, far too high. The methods' agreement is therefore also counted without it."], "members": [{"member": "MoCl₅", "note": "Its own record lists a doubt. The program warned of one of its states in rev-vdW-DF2 and RPBE.", "r²SCAN+rVV10": 0.94, "rev-vdW-DF2": 0.87, "RPBE": 0.89}, {"member": "MoO₂Cl₂", "r²SCAN+rVV10": 0.87, "rev-vdW-DF2": 0.86, "RPBE": 0.77}], "agreement": {"margin": 0.03, "all methods but RPBE": {"on_each_member's_sign": {"agree": 2, "disagree": 0}, "on_each_pair's_order": {"agree": 0, "disagree": 0, "too_close_to_tell": 1}}, "all methods": {"on_each_member's_sign": {"agree": 2, "disagree": 0}, "on_each_pair's_order": {"agree": 0, "disagree": 0, "too_close_to_tell": 1}}, "rev-vdW-DF2 against r²SCAN+rVV10": {"on_each_member's_sign": {"agree": 2, "disagree": 0}, "on_each_pair's_order": {"agree": 0, "disagree": 0, "too_close_to_tell": 1}, "mean_difference": -0.04, "mean_absolute_difference_as_percent_of_the_mean_size": 4.4, "mean_absolute_difference_in_changes_between_members_as_percent_of_their_mean_size": 85.7}, "RPBE against r²SCAN+rVV10": {"on_each_member's_sign": {"agree": 2, "disagree": 0}, "on_each_pair's_order": {"agree": 1, "disagree": 0}, "mean_difference": -0.075, "mean_absolute_difference_as_percent_of_the_mean_size": 8.3, "mean_absolute_difference_in_changes_between_members_as_percent_of_their_mean_size": 71.4}}}, {"quantity": "the largest rise on the whole way from the reactants to the products, any desorption included, in eV", "methods_and_checks": ["Plane-wave PAW DFT on slabs in the DFT code, with no zero-point terms. A learned potential proposed the structures, r²SCAN+rVV10 converged them, and any other method is a single point on those. This sort of step missed our check against measurements. Against 10 barriers from the gas to the dissociation of H₂, CH₄ and NH₃ on elemental metals, derived from experiments, r²SCAN+rVV10 was off by 0.34 eV on average (55% of their mean size), and too low in 9. Of 24 differences over 0.3 eV between those cases, r²SCAN+rVV10 had the right sign in 24, and was off by 0.26 eV (35%) on average. Most of the references are for a rigid face, where ours relaxes. That of H₂ on Ru is on the way in from the gas, where ours is a later saddle. No precursor was checked. RPBE has no dispersion term, so can put a state that dispersion binds, as it does a large adsorbed molecule, far too high. The methods' agreement is therefore also counted without it."], "members": [{"member": "MoCl₅", "note": "Its own record lists a doubt. The program warned of one of its states in rev-vdW-DF2 and RPBE.", "r²SCAN+rVV10": 0.94, "rev-vdW-DF2": 0.87, "RPBE": 0.89}, {"member": "MoO₂Cl₂", "r²SCAN+rVV10": 0.87, "rev-vdW-DF2": 0.86, "RPBE": 0.77}], "agreement": {"margin": 0.03, "all methods but RPBE": {"on_each_member's_sign": {"agree": 2, "disagree": 0}, "on_each_pair's_order": {"agree": 0, "disagree": 0, "too_close_to_tell": 1}}, "all methods": {"on_each_member's_sign": {"agree": 2, "disagree": 0}, "on_each_pair's_order": {"agree": 0, "disagree": 0, "too_close_to_tell": 1}}, "rev-vdW-DF2 against r²SCAN+rVV10": {"on_each_member's_sign": {"agree": 2, "disagree": 0}, "on_each_pair's_order": {"agree": 0, "disagree": 0, "too_close_to_tell": 1}, "mean_difference": -0.04, "mean_absolute_difference_as_percent_of_the_mean_size": 4.4, "mean_absolute_difference_in_changes_between_members_as_percent_of_their_mean_size": 85.7}, "RPBE against r²SCAN+rVV10": {"on_each_member's_sign": {"agree": 2, "disagree": 0}, "on_each_pair's_order": {"agree": 1, "disagree": 0}, "mean_difference": -0.075, "mean_absolute_difference_as_percent_of_the_mean_size": 8.3, "mean_absolute_difference_in_changes_between_members_as_percent_of_their_mean_size": 71.4}}}, {"quantity": "the saddle's energy from the gas, in eV", "methods_and_checks": ["Plane-wave PAW DFT on slabs in the DFT code, with no zero-point terms. A learned potential proposed the structures, r²SCAN+rVV10 converged them, and any other method is a single point on those. This sort of step missed our check against measurements. Against 10 barriers from the gas to the dissociation of H₂, CH₄ and NH₃ on elemental metals, derived from experiments, r²SCAN+rVV10 was off by 0.34 eV on average (55% of their mean size), and too low in 9. Of 24 differences over 0.3 eV between those cases, r²SCAN+rVV10 had the right sign in 24, and was off by 0.26 eV (35%) on average. Most of the references are for a rigid face, where ours relaxes. That of H₂ on Ru is on the way in from the gas, where ours is a later saddle. No precursor was checked. RPBE has no dispersion term, so can put a state that dispersion binds, as it does a large adsorbed molecule, far too high. The methods' agreement is therefore also counted without it."], "members": [{"member": "MoCl₅", "note": "Its own record lists a doubt. The program warned of one of its states in rev-vdW-DF2 and RPBE.", "r²SCAN+rVV10": -5.63, "rev-vdW-DF2": -4.83, "RPBE": -2.97}, {"member": "MoO₂Cl₂", "r²SCAN+rVV10": -3.99, "rev-vdW-DF2": -3.29, "RPBE": -1.67}], "agreement": {"margin": 0.03, "all methods but RPBE": {"on_each_member's_sign": {"agree": 2, "disagree": 0}, "on_each_pair's_order": {"agree": 1, "disagree": 0}}, "all methods": {"on_each_member's_sign": {"agree": 2, "disagree": 0}, "on_each_pair's_order": {"agree": 1, "disagree": 0}}, "rev-vdW-DF2 against r²SCAN+rVV10": {"on_each_member's_sign": {"agree": 2, "disagree": 0}, "on_each_pair's_order": {"agree": 1, "disagree": 0}, "mean_difference": 0.75, "mean_absolute_difference_as_percent_of_the_mean_size": 15.6, "mean_absolute_difference_in_changes_between_members_as_percent_of_their_mean_size": 6.1}, "RPBE against r²SCAN+rVV10": {"on_each_member's_sign": {"agree": 2, "disagree": 0}, "on_each_pair's_order": {"agree": 1, "disagree": 0}, "mean_difference": 2.49, "mean_absolute_difference_as_percent_of_the_mean_size": 51.8, "mean_absolute_difference_in_changes_between_members_as_percent_of_their_mean_size": 20.7}}}, {"quantity": "the adsorption energy, in eV", "methods_and_checks": ["Plane-wave PAW DFT on slabs in the DFT code, with no zero-point terms. A learned potential proposed the structures, r²SCAN+rVV10 converged them, and any other method is a single point on those. This sort of step missed our check against measurements. Against 10 barriers from the gas to the dissociation of H₂, CH₄ and NH₃ on elemental metals, derived from experiments, r²SCAN+rVV10 was off by 0.34 eV on average (55% of their mean size), and too low in 9. Of 24 differences over 0.3 eV between those cases, r²SCAN+rVV10 had the right sign in 24, and was off by 0.26 eV (35%) on average. Most of the references are for a rigid face, where ours relaxes. That of H₂ on Ru is on the way in from the gas, where ours is a later saddle. No precursor was checked. RPBE has no dispersion term, so can put a state that dispersion binds, as it does a large adsorbed molecule, far too high. The methods' agreement is therefore also counted without it."], "members": [{"member": "MoCl₅", "note": "Its own record lists a doubt. The program warned of one of its states in rev-vdW-DF2 and RPBE.", "r²SCAN+rVV10": -6.57, "rev-vdW-DF2": -5.7, "RPBE": -3.86}, {"member": "MoO₂Cl₂", "r²SCAN+rVV10": -4.87, "rev-vdW-DF2": -4.15, "RPBE": -2.44}], "agreement": {"margin": 0.03, "all methods but RPBE": {"on_each_member's_sign": {"agree": 2, "disagree": 0}, "on_each_pair's_order": {"agree": 1, "disagree": 0}}, "all methods": {"on_each_member's_sign": {"agree": 2, "disagree": 0}, "on_each_pair's_order": {"agree": 1, "disagree": 0}}, "rev-vdW-DF2 against r²SCAN+rVV10": {"on_each_member's_sign": {"agree": 2, "disagree": 0}, "on_each_pair's_order": {"agree": 1, "disagree": 0}, "mean_difference": 0.795, "mean_absolute_difference_as_percent_of_the_mean_size": 13.9, "mean_absolute_difference_in_changes_between_members_as_percent_of_their_mean_size": 8.8}, "RPBE against r²SCAN+rVV10": {"on_each_member's_sign": {"agree": 2, "disagree": 0}, "on_each_pair's_order": {"agree": 1, "disagree": 0}, "mean_difference": 2.57, "mean_absolute_difference_as_percent_of_the_mean_size": 44.9, "mean_absolute_difference_in_changes_between_members_as_percent_of_their_mean_size": 16.5}}}, {"quantity": "the reaction energy, in eV", "methods_and_checks": ["Plane-wave PAW DFT on slabs in the DFT code, with no zero-point terms. A learned potential proposed the structures, r²SCAN+rVV10 converged them, and any other method is a single point on those. This sort of step missed our check against measurements. Against 10 barriers from the gas to the dissociation of H₂, CH₄ and NH₃ on elemental metals, derived from experiments, r²SCAN+rVV10 was off by 0.34 eV on average (55% of their mean size), and too low in 9. Of 24 differences over 0.3 eV between those cases, r²SCAN+rVV10 had the right sign in 24, and was off by 0.26 eV (35%) on average. Most of the references are for a rigid face, where ours relaxes. That of H₂ on Ru is on the way in from the gas, where ours is a later saddle. No precursor was checked. RPBE has no dispersion term, so can put a state that dispersion binds, as it does a large adsorbed molecule, far too high. The methods' agreement is therefore also counted without it."], "members": [{"member": "MoCl₅", "note": "Its own record lists a doubt.", "r²SCAN+rVV10": -6.79, "rev-vdW-DF2": -5.97, "RPBE": -3.97}, {"member": "MoO₂Cl₂", "r²SCAN+rVV10": -4.26, "rev-vdW-DF2": -3.52, "RPBE": -2.02}], "agreement": {"margin": 0.03, "all methods but RPBE": {"on_each_member's_sign": {"agree": 2, "disagree": 0}, "on_each_pair's_order": {"agree": 1, "disagree": 0}}, "all methods": {"on_each_member's_sign": {"agree": 2, "disagree": 0}, "on_each_pair's_order": {"agree": 1, "disagree": 0}}, "rev-vdW-DF2 against r²SCAN+rVV10": {"on_each_member's_sign": {"agree": 2, "disagree": 0}, "on_each_pair's_order": {"agree": 1, "disagree": 0}, "mean_difference": 0.78, "mean_absolute_difference_as_percent_of_the_mean_size": 14.1, "mean_absolute_difference_in_changes_between_members_as_percent_of_their_mean_size": 3.2}, "RPBE against r²SCAN+rVV10": {"on_each_member's_sign": {"agree": 2, "disagree": 0}, "on_each_pair's_order": {"agree": 1, "disagree": 0}, "mean_difference": 2.53, "mean_absolute_difference_as_percent_of_the_mean_size": 45.8, "mean_absolute_difference_in_changes_between_members_as_percent_of_their_mean_size": 22.9}}}]}